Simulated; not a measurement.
{"formula": "AlSiTe3", "space_group": "P-31m", "property": "relaxed structure and formation energy", "method": {"name": "r²SCAN+rVV10", "program": "dft", "known_error": "On layered crystals in our tests, it missed measured formation enthalpies by 0.08 eV per atom and volumes by 1.9% on average. Its competing phases and elements may have used any of our builds. Put on one zero, their energies agreed within 0.13 meV per atom in nine of ten, but about one magnetic run in fifty ended in another state."}, "notes": ["A learned potential took the relaxation's first steps, and DFT finished it. No distortion of lower symmetry was looked for, except any that an order of spins or orbitals brings, so the crystal may be unstable against one.", "The values with spin–orbit coupling rest on a further run, with no atom moved. All the others leave it out.", "The hull is built from a list of measured and predicted phases of these elements, in the same method. Most of those were relaxed by a learned potential and then loosely by DFT, which in a few left the potential's cell as it was.", "The formation energy is relative to fcc Al, diamond Si and trigonal Te.", "Our list of phases has no other structure of this formula, so none was compared.", "The relaxed crystal is itself among the listed phases, one from the Materials Project.", "The gap in r²SCAN+rVV10 is typically 20 to 30% too narrow, by our tests.", "With spin–orbit coupling a gap in r²SCAN+rVV10 is usually too narrow, so it needn't be nearer the real one than the gap without."], "values": {"formation_energy_eV_per_atom": -0.327, "energy_above_hull_meV_per_atom": 0, "cohesive_energy_eV_per_atom": 3.54, "band_gap_eV": 1.39, "gap_is_direct": false, "least_direct_gap_eV": 1.56, "density_g_per_cm3": 4.99, "volume_Å3_per_atom": 29.16, "magnetic_order": "none", "formation_energy_with_spin_orbit_eV_per_atom": -0.318, "band_gap_with_spin_orbit_eV": 1.21, "least_direct_gap_with_spin_orbit_eV": 1.37, "dimensions_of_bonding": 2, "is_polar": false, "nearest_neighbours_Å": {"Si–Si": 2.28, "Si–Te": 2.51, "Al–Te": 2.84}, "neighbours": {"Al": "6 Te at 2.84 Å [AlTe₆ octahedron, angles 85 to 98°]", "Si": "1 Si at 2.28 Å and 3 Te at 2.51 Å [SiTe₃, with angles of 114°]", "Te": "1 Si at 2.51 Å and 2 Al at 2.84 Å"}, "shortest_distances_of_other_pairs_Å": {"Al–Al": 3.96}, "lowest_mixture_of_other_formulas": [{"formula": "Al2Te3", "space_group": "P2_1/c", "share_of_atoms": 0.5, "formation_energy_eV_per_atom": -0.526, "structure_is_from": "the Materials Project"}, {"formula": "Si2Te3", "space_group": "P1", "share_of_atoms": 0.5, "formation_energy_eV_per_atom": -0.097, "structure_is_from": "our own calculations"}], "energy_above_that_mixture_meV_per_atom": -15}, "structure": {"cell": {"a": 6.863, "c": 7.15}, "sites": [["Al", "2c", "1/3", "2/3", 0], ["Si", "2e", 0, 0, 0.1595], ["Te", "6k", 0.3541, 0, 0.2475]], "relaxed_in": "r²SCAN+rVV10", "before_relaxation": {"source": "a calculated one from the Materials Project", "space_group": "P-31m", "cell": {"a": 6.889, "c": 7.417}, "sites": [["Al", "2c", "1/3", "2/3", 0], ["Si", "2e", 0, 0, 0.1538], ["Te", "6k", 0.3535, 0, 0.2388]]}}, "notes_on_the_results": {"notes": ["Through its 6 Te, Al shares edges with 3 Al, and corners with 6 Si. Through its 3 Te, Si shares corners with 6 Al.", "The strongest bonds, judged by their lengths, form layers, and the shortest contact between those is Te–Te at 4.13 Å.", "No moments survive from a start with parallel spins.", "The band gap is indirect, from K to a point near k = (0.63, −0.27, 0.32). At their nearest, the two edges' k-points lie 0.28 Å⁻¹ apart. The least direct gap lies at a point near k = (0.64, −0.29, 0.25). Here k is in the reciprocal axes of the conventional cell."]}, "run_times": {"relaxation_and_ground_state": ["r²SCAN+rVV10 single point, 2 runs (10 atoms): 6 s (3×3×3 k-mesh) and 12 s (4×4×4 k-mesh, spin-polarised) on 4 vCPUs (AMD EPYC).", "r²SCAN+rVV10 relaxation, 2 runs (10 atoms): 8 s (150 k-points, 2 steps) and 10 s (4×4×4 k-mesh, 7 steps) on 16 vCPUs (AMD EPYC).", "r²SCAN+rVV10 single point with band energies, 5 runs (10 atoms, 4×4×4 k-mesh): from 9 s (bands at 21 k-points) to 15 s (bands at 42 k-points) on 4 vCPUs (AMD EPYC), summing to 62 s.", "r²SCAN+rVV10+SOC single point with band energies, 2 runs (10 atoms, 3×3×3 k-mesh): 7 s (with a search for the band edges over many further k-points) and 8 s (bands at 10 k-points) on 16 vCPUs (AMD EPYC).", "Together these used 14 vCPU-minutes."]}}